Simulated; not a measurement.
{"formula": "C3H8N2O", "space_group": "P2_1/c", "property": "band gap", "method": {"name": "HSE06, without phonons or spin–orbit coupling, but for the values that name the coupling", "program": "dft", "known_error": "In our tests on crystals of molecules or rare-gas atoms, HSE06's gap was 2 to 4.6 eV narrower than our G₀W₀'s and 3.8 narrower than one measured band gap, though 0.3 above one edge of absorption."}, "notes": ["HSE06's band edges were sought on its k-mesh, at points where the ground state's bands lie at or near their edges, and where its own levels pointed to a narrower gap. So a place that symmetry doesn't fix is usually taken from those bands, and is only rough.", "Coordinates of k are in the reciprocal axes of the conventional cell."], "values": {"band_gap_eV": 6.49, "gap_type": "indirect", "valence_top_at": "near k = (0.22, 0.33, −0.33)", "conduction_bottom_at": "Γ", "least_direct_gap_eV": 6.53, "least_direct_gap_at": "Γ", "band_gap_with_spin_orbit_eV": 6.49}, "structure": {"cell": {"a": 7.984, "b": 6.901, "c": 8.957, "beta": 112.53}, "sites": [["C", "4e", 0.113, 0.0168, 0.3227], ["C", "4e", 0.2257, 0.6576, 0.908], ["C", "4e", 0.319, 0.2075, 0.8566], ["H", "4e", -0.0066, 0.5295, 0.7195], ["H", "4e", 0.0652, 0.0957, 0.4045], ["H", "4e", 0.1497, 0.7501, 0.9588], ["H", "4e", 0.2646, 0.7453, 0.8249], ["H", "4e", 0.2164, 0.1319, 0.1521], ["H", "4e", 0.3491, 0.6114, 1.0071], ["H", "4e", 0.4144, 0.1395, 0.6824], ["H", "4e", 0.5055, 0.004, 0.8637], ["O", "4e", 0.327, 0.1763, -0.0026], ["N", "4e", 0.2129, 0.1511, 0.2631], ["N", "4e", 0.4123, 0.0985, 0.7902]], "relaxed_in": "r²SCAN+rVV10", "starting_structure": "a measured one from the Crystallography Open Database"}, "ground_state": {"method": "r²SCAN+rVV10", "program": "dft", "energy_above_hull_meV_per_atom": 60, "band_gap_eV": 5.4, "magnetic_order": "none"}, "notes_on_the_results": {"notes": ["Spin–orbit coupling doesn't change the gap in r²SCAN on this structure, and so is taken not to change HSE06's.", "The remaining notes are on the crystal's structure and ground state.", "Its volume ends 10% smaller than in the measured structure from which it began. The calculation leaves out thermal and zero-point expansion."]}, "run_times": {"this_property": ["HSE06 single point with band energies (56 atoms, 18 k-points, bands at 7 k-points): 32 s on 16 vCPUs (AMD EPYC).", "r²SCAN single point, 2 runs (56 atoms): 5 s (24 k-points) and 18 s (90 k-points) on 16 vCPUs (Intel Xeon).", "r²SCAN single point with band energies, 2 runs (56 atoms, 24 k-points): 13 s (bands at 32 k-points) and 37 s (bands at 76 k-points) on 16 vCPUs (Intel Xeon).", "r²SCAN+SOC single point with band energies (56 atoms, 24 k-points, with a search for the band edges over many further k-points): 33 s on 16 vCPUs (Intel Xeon).", "Together these used 37 vCPU-minutes.", "Of these, the runs added for a study of the band edges with spin–orbit coupling (methods run: r²SCAN, r²SCAN+SOC) used 28 vCPU-minutes.", "A calculation may also rest on runs that weren't added for it."]}}